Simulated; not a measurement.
{"formula": "LaMnInTe3", "space_group": "Cmcm", "property": "phonon spectrum", "method": {"name": "harmonic phonons by finite displacements in r²SCAN+rVV10", "program": "Our DFT code for the forces and phonopy 4.13 for the interpolation, with our own scripts for the force constants and sums", "known_error": "In our tests of r²SCAN, 11 of 136 crystals with a measured structure had an imaginary mode, and in 7 crystals whose lowest mode was at 20i to 73i cm⁻¹, VASP's lay within 9 cm⁻¹ of it."}, "notes": ["The force constants are from frozen waves at 8 distinct wavevectors, on a superlattice that is at least 9 Å across.", "Its magnetic state has less symmetry than its space group, as has any distortion that comes with it, which can split modes, and where it makes two kinds of one named point, the softer is listed.", "The LO–TO splitting is from Born charges and ε∞ found by perturbation theory in our DFT code with PBEsol+U, on the crystal as relaxed in PBEsol+U, with a U of 3.9 eV on Mn, so the longitudinal modes and the highest frequency are less sure than the rest.", "The optical frequencies at Γ are without the shift of the longitudinal modes.", "The zone's boundary is listed only where a wave doubles the cell.", "The dispersion's lines are in the reciprocal axes of the conventional cell, and run from Γ up to the wave that doubles the primitive cell. A point with * is interpolated, which is least sure for the lowest branches, and can make a real mode imaginary. At ζ = 0 the longitudinal modes have their shift for that direction. On a superlattice under 10 Å across, a low mode with * can be off by half or more, as one was in our test of HfVGe. The moments make some equivalent directions unlike. Each line is only one of those, and its indices don't say which.", "A negative frequency is an imaginary one.", "Wavevectors q are in the reciprocal axes of the conventional cell. After ≡ comes the shortest equivalent one.", "The values leave out spin–orbit coupling.", "The remaining notes are on the crystal's structure and ground state.", "Without a U, the gap in r²SCAN+rVV10 of a compound with moments on an open d shell can be several times too narrow.", "r²SCAN+rVV10 can choose the wrong magnetic order, or give one to a crystal that really has none."], "caution": "Some of these results are doubtful; see the notes after them.", "structure": {"cell": {"a": 4.515, "b": 14.882, "c": 12.146}, "sites": [["La", "4a", 0, 0, 0], ["Mn", "4c", 0, 0.4655, 0.25], ["In", "4c", 0, 0.7576, 0.25], ["Te", "4c", 0, 0.0747, 0.25], ["Te", "8f", 0, 0.3577, 0.0709]], "relaxed_in": "r²SCAN+rVV10", "starting_structure": "a calculated one from the Open Quantum Materials Database"}, "values": {"has_imaginary_modes": true, "most_imaginary_frequency_cm-1": -15, "most_imaginary_at": "q = (1, 0, 0) ≡ (0, 1, 0)", "highest_frequency_cm-1": 205, "optical_frequencies_at_gamma_cm-1": [16, 27, 32, 36, 43, 44, 44, 52, 55, 60, 63, 63, 65, 74, 88, 89, 97, 98, 99, 110, 110, 111, 112, 122, 124, 131, 147, 161, 162, 186, 195, 201, 202], "highest_longitudinal_frequency_at_gamma_cm-1": 204, "frequencies_at_zone_boundary_cm-1": {"q = (1, 0, 0) ≡ (0, 1, 0)": [-15, 21, 27, 30, 32, 35, 36, 37, 39, 46, 52, 54, 55, 63, 63, 68, 77, 87, 88, 95, 103, 103, 111, 111, 112, 116, 121, 125, 131, 143, 161, 162, 187, 199, 201, 205], "q = (0, 0, 1/2)": [7, 7, 22, 22, 33, 33, 35, 35, 53, 53, 57, 57, 61, 61, 62, 62, 81, 81, 89, 89, 98, 98, 110, 110, 110, 110, 128, 128, 153, 153, 161, 161, 190, 190, 203, 203], "q = (1, 0, 1/2) ≡ (0, 1, 1/2)": [18, 18, 29, 29, 34, 34, 37, 37, 48, 48, 50, 50, 60, 60, 62, 62, 86, 86, 87, 87, 100, 100, 109, 109, 111, 111, 130, 130, 140, 140, 161, 161, 193, 193, 203, 203], "q = (1/2, 1/2, 0)": [26, 26, 34, 34, 44, 47, 51, 52, 52, 52, 54, 58, 60, 71, 73, 76, 79, 87, 92, 96, 101, 106, 112, 115, 115, 117, 120, 130, 130, 138, 165, 175, 180, 183, 198, 205], "q = (1/2, 1/2, 1/2)": [26, 26, 36, 36, 46, 46, 52, 52, 52, 52, 57, 57, 74, 74, 74, 74, 77, 77, 90, 90, 103, 103, 113, 113, 116, 116, 127, 127, 134, 134, 170, 170, 181, 181, 202, 202]}, "dispersion_cm-1": {"(ζ, 0, 0)": {"ζ = 0": [0, 0, 0, 16, 27, 36, 43, 43, 44, 46, 52, 55, 60, 63, 63, 65, 74, 88, 89, 97, 98, 99, 110, 110, 113, 122, 124, 131, 134, 147, 161, 172, 186, 195, 201, 202], "ζ = 1/2*": [24, 27, 34, 36, 44, 45, 49, 52, 53, 54, 54, 58, 60, 71, 73, 76, 79, 87, 92, 96, 101, 106, 113, 114, 115, 117, 120, 130, 130, 138, 165, 175, 180, 183, 198, 205], "ζ = 1": [-15, 21, 27, 30, 32, 35, 36, 37, 39, 46, 52, 54, 55, 63, 63, 68, 77, 87, 88, 95, 103, 103, 111, 111, 112, 116, 121, 125, 131, 143, 161, 162, 187, 199, 201, 205]}, "(0, ζ, 0)": {"ζ = 0": [0, 0, 0, 16, 27, 32, 36, 43, 43, 44, 53, 55, 60, 63, 65, 73, 74, 88, 89, 97, 98, 99, 110, 111, 113, 115, 122, 124, 131, 150, 161, 162, 186, 200, 201, 202], "ζ = 1/2*": [-6, 17, 19, 25, 28, 33, 34, 37, 45, 49, 49, 55, 59, 60, 64, 72, 75, 88, 89, 96, 100, 101, 111, 111, 112, 115, 121, 125, 131, 147, 161, 162, 187, 200, 200, 204], "ζ = 1": [-15, 21, 27, 30, 32, 35, 36, 37, 39, 46, 52, 54, 55, 63, 63, 68, 77, 87, 88, 95, 103, 103, 111, 111, 112, 116, 121, 125, 131, 143, 161, 162, 187, 199, 201, 205]}, "(0, 0, ζ)": {"ζ = 0": [0, 0, 0, 17, 27, 32, 36, 43, 44, 52, 54, 55, 60, 63, 63, 65, 75, 88, 89, 97, 98, 99, 110, 110, 111, 113, 122, 128, 147, 154, 161, 162, 186, 195, 202, 204], "ζ = 1/4*": [1, 12, 12, 23, 26, 33, 36, 40, 46, 53, 54, 58, 60, 62, 62, 64, 76, 88, 89, 92, 98, 98, 109, 110, 111, 112, 125, 128, 149, 154, 161, 162, 187, 193, 203, 204], "ζ = 1/2": [7, 7, 22, 22, 33, 33, 35, 35, 53, 53, 57, 57, 61, 61, 62, 62, 81, 81, 89, 89, 98, 98, 110, 110, 110, 110, 128, 128, 153, 153, 161, 161, 190, 190, 203, 203]}}, "density_of_states": {"bin_width_cm-1": 20, "percent_of_modes": [2, 13, 20, 13, 12, 12, 12, 1, 6, 7, 5], "percent_imaginary": 0.1}, "mean_frequency_cm-1": null, "zero_point_energy_meV_per_atom": null, "vibrational_entropy_J_per_K_mol_atoms": null, "isochoric_heat_capacity_J_per_K_mol_atoms": null}, "ground_state": {"method": "r²SCAN+rVV10", "program": "our DFT code", "energy_above_hull_meV_per_atom": 105, "magnetic_order": "antiferromagnetic"}, "notes_on_the_results": {"notes": ["There are imaginary modes at 1 of the 8 wavevectors that were calculated. The lowest calculated mode is 15i cm⁻¹ at the zone-boundary point q = (1, 0, 0) ≡ (0, 1, 0). It has 43% of its kinetic energy on Te, 39% on In and 16% on La, and moves the atoms mostly along c. In moves furthest. So the crystal would probably distort at 0 K, unless zero-point motion prevents it. Heat can make such a structure stable, which harmonic phonons can't show.", "The sums over the modes don't count as values, since they need every mode to be real. With every imaginary mode, which is 0.1% of all, taken as a real one of the same size, the sums over the zone give a mean frequency of 94 cm⁻¹, a zero-point energy of 17.5 meV per atom, and at 298 K an entropy of 49.2 and a heat capacity of 24.4 J/(K·mol of atoms). The lowest gap in the spectrum runs from 154 to 161 cm⁻¹.", "The forces are those of its calculated antiferromagnetic order at 0 K."]}, "run_times": {"this_property": ["Our DFT code, r²SCAN+rVV10 single point, 97 runs (spin-polarised): from 22 s (24 atoms, 32 k-points) to 9.0 min (48 atoms, 16 k-points) on 16 vCPUs, summing to 4.2 h.", "Our DFT code, PBEsol+U single point (24 atoms, 12 k-points, spin-polarised): 89 s on 4 vCPUs (Intel Xeon).", "Our DFT code, PBEsol+U relaxation, 2 runs (24 atoms, spin-polarised): 30 s (12 k-points, 7 steps) and 44 s (48 k-points, 3 steps) on 16 vCPUs.", "Our DFT code, PBEsol+U single point with band energies, 3 runs (24 atoms, 48 k-points, spin-polarised): from 29 s (bands at 36 k-points) to 2.7 min (bands at 63 k-points) on 16 vCPUs, summing to 4.2 min.", "Our DFT code, PBEsol+U DFPT permittivity and Born charges with their ground state (24 atoms, 36 k-points, further k-points of its own for the field's response, spin-polarised): 9.9 min on 16 vCPUs (Intel Xeon).", "phonopy, phonon spectrum and thermal properties from given force constants (12 atoms): 2 s on 4 vCPUs (AMD EPYC).", "phonopy, phonon density of states from given force constants (12 atoms): 2 s on 4 vCPUs (AMD EPYC).", "phonopy, phonon dispersion from given force constants (12 atoms): 1 s on 4 vCPUs (AMD EPYC).", "Together these used 71 vCPU-hours."]}}